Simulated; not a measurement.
{"formula": "BaV2O2F8", "space_group": "P-1", "property": "relaxed structure and formation energy", "method": {"name": "r²SCAN+rVV10", "program": "dft", "known_error": "On layered crystals in our tests, it missed measured formation enthalpies by 0.08 eV per atom and volumes by 1.9% on average; but in 131 F-rich crystals, r²SCAN+rVV10, mostly without a U, made every volume smaller than the measured one, by 6% on average. Its competing phases and elements may have used one too. Put on one zero, their energies agreed within 0.13 meV per atom in nine of ten, but about one magnetic run in fifty ended in another state."}, "notes": ["A learned potential took the relaxation's first steps, and DFT finished it. No distortion of lower symmetry was looked for, except any that an order of spins or orbitals brings, so the crystal may be unstable against one.", "The hull is built from a list of measured and predicted phases of these elements, in the same method. Most of those were relaxed by a learned potential and then loosely by DFT, which in a few left the potential's cell as it was.", "In our tests the cohesive energies of 22 transition metals missed by 0.4 eV per atom on average, and a compound carries its elements' errors in proportion.", "A label such as F1 counts that element's sites, in the structure's order.", "The formation energy is relative to bcc Ba, bcc V, O₂ molecules and F₂ molecules.", "Our list of phases has no other structure of this formula, so none was compared.", "In our tests on thirteen oxides of pentavalent V, the gap in r²SCAN was from 13% narrower than the measured one to 30% wider, and more often wider."], "structure": {"cell": {"a": 4.838, "b": 5.926, "c": 6.603, "alpha": 107.63, "beta": 107.34, "gamma": 93.85}, "sites": [["Ba", "1a", 0, 0, 0], ["V", "2i", 0.3256, 0.3494, 0.7151], ["O", "2i", 0.3539, 0.2678, 0.4745], ["F", "2i", -0.0325, 0.2023, 0.6722], ["F", "2i", 0.1896, 0.626, 0.7365], ["F", "2i", 0.3119, 0.4667, 0.0977], ["F", "2i", 0.5414, 0.8891, 0.1761]], "relaxed_in": "r²SCAN+rVV10", "before_relaxation": {"source": "a guess, made by putting other elements into another crystal's structure, and relaxing or resizing it with learned potentials", "space_group": "P-1", "cell": {"a": 5.205, "b": 5.682, "c": 7.366, "alpha": 107.59, "beta": 107.39, "gamma": 91.41}, "sites": [["Ba", "1a", 0, 0, 0], ["V", "2i", 0.3442, 0.3469, 0.7373], ["O", "2i", 0.3661, 0.2839, 0.518], ["F", "2i", 0.0252, 0.1724, 0.6985], ["F", "2i", 0.1716, 0.623, 0.7695], ["F", "2i", 0.3355, 0.4425, 0.0908], ["F", "2i", 0.4918, 0.897, 0.1716]]}}, "values": {"formation_energy_eV_per_atom": -3.31, "energy_above_hull_meV_per_atom": 0, "cohesive_energy_eV_per_atom": 5.22, "band_gap_eV": 3.62, "gap_is_direct": false, "least_direct_gap_eV": 3.65, "density_g_per_cm3": 4.14, "volume_Å3_per_atom": 13.05, "magnetic_order": "none", "dimensions_of_bonding": 3, "is_polar": false, "nearest_neighbours_Å": {"V–O": 1.57, "V–F": 1.79, "Ba–F": 2.74}, "neighbours": {"Ba": "10 F at 2.74 to 2.92 Å and 2 O at 2.95 Å [BaF₁₀O₂ cuboctahedron]", "V": "1 O at 1.57 Å and 5 F (4 at 1.79 to 1.85 and 1 at 2.43 Å)", "O": "1 V at 1.57 Å and 1 Ba at 2.95 Å", "F1 and F2": "1 V at 1.79 Å and 1 Ba at 2.75 to 2.77 Å", "F3": "2 V at 1.85 and 2.43 Å (107° apart) and 1 Ba at 2.85 Å", "F4": "1 V at 1.84 Å and 2 Ba at 2.74 and 2.92 Å"}, "shortest_distances_of_other_pairs_Å": {"V–V": 3.45, "Ba–V": 3.74}, "lowest_mixture_of_other_formulas": [{"formula": "BaVOF5", "space_group": "Pbcm", "share_of_atoms": 0.615, "formation_energy_eV_per_atom": -3.488, "structure_is_by_analogy": true}, {"formula": "VOF3", "space_group": "P-1", "share_of_atoms": 0.385, "formation_energy_eV_per_atom": -2.891, "structure_is_from": "our own calculations"}], "energy_above_that_mixture_meV_per_atom": -52}, "notes_on_the_results": {"notes": ["Through its 2 O and 10 F, Ba shares faces with 2 V, edges with 2 Ba, and corners with 8 V. Through its 1 O and 5 F, V shares a face with 1 Ba, an edge with 1 V, and corners with 4 Ba.", "The crystal's strongest bonds, judged by their lengths, formed layers before its relaxation, and now form a three-dimensional network. A bond that joins them, Ba–O, has shortened from 3.55 to 2.95 Å.", "No moments survive from a start with parallel spins.", "The band gap is indirect, from a point near k = (0.23, 0.37, −0.47) to the zone-boundary point k = (0.5, 0, −0.5). The least direct gap lies at the zone-boundary point k = (0.5, 0, −0.5). Here k is in the reciprocal axes of the conventional cell."]}, "run_times": {"relaxation_and_ground_state": ["The learned potential PET-OMat, first guess at the structure, which DFT may not use (13 atoms): 11 s on 4 vCPUs (AMD EPYC).", "r²SCAN+rVV10 single point, 2 runs (13 atoms): 9 s (48 k-points, spin-polarised) and 11 s (270 k-points) on 16 vCPUs (AMD EPYC).", "r²SCAN+rVV10 relaxation, 2 runs (13 atoms, 48 k-points): 6 s (2 steps) and 13 s (10 steps) on 16 vCPUs (AMD EPYC).", "r²SCAN+rVV10 single point with band energies, 2 runs (13 atoms, 48 k-points): 7 s (bands at 38 k-points) and 20 s (bands at 204 k-points) on 16 vCPUs.", "r²SCAN+rVV10 single point with band energies (13 atoms, 48 k-points, bands at 15 k-points): 12 s on 4 vCPUs (AMD EPYC).", "Together these used 19 vCPU-minutes."]}}